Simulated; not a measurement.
{"formula": "C4H12Cl9NW3", "space_group": "P-3m1", "property": "band gap", "method": {"name": "HSE06, without phonons or spin–orbit coupling", "program": "dft", "known_error": "In our one test on a magnet of a 4d or 5d metal HSE06's gap was about 2 eV wider than the measured one, and in 44 magnetic insulators of 3d metals it missed by 0.7 eV on average."}, "notes": ["Spin–orbit coupling, which is left out, may change this gap.", "An atomic sphere holds only a third to three quarters of a 4d or 5d ion's spin.", "The remaining notes are on the crystal's structure and ground state.", "The magnetic orders were compared without spin–orbit coupling, which is strong on W, and can change which is lowest.", "r²SCAN+rVV10 can choose the wrong magnetic order, or give one to a crystal that really has none."], "structure": {"cell": {"a": 10.676, "c": 8.427}, "sites": [["N", "2d", "1/3", "2/3", 0.286], ["H", "6i", 0.2776, 0.7224, 0.0672], ["H", "6i", 0.4087, 0.5913, 0.4743], ["H", "12j", 0.1267, 0.4798, 0.3013], ["W", "6i", 0.0916, 0.9084, 0.863], ["C", "2d", "1/3", "2/3", 0.1085], ["C", "6i", 0.4096, 0.5904, 0.3452], ["Cl", "6g", 0.3194, 0, 0], ["Cl", "6i", 0.1041, 0.8959, 0.321], ["Cl", "6i", 0.1992, 0.8008, 0.6958]], "relaxed_in": "r²SCAN+rVV10", "starting_structure": "a calculated one from the Materials Project"}, "values": {"band_gap_eV": 1.53, "gap_type": "direct", "valence_top_at": "M", "conduction_bottom_at": "M", "least_direct_gap_eV": 1.53, "band_gap_with_spin_orbit_eV": null, "sizes_of_the_largest_moments_within_atomic_spheres_μB": {"W": 0.65}}, "ground_state": {"method": "r²SCAN+rVV10", "program": "dft", "energy_above_hull_meV_per_atom": 74, "band_gap_eV": 0.7, "band_gap_with_spin_orbit_eV": 0.61, "magnetic_order": "antiferromagnetic"}, "notes_on_the_results": {"notes": ["The conduction bands are as low at K, to within 0.01 eV.", "HSE06 with spin–orbit coupling isn't set up here for magnets. The change that the coupling makes in r²SCAN+rVV10 would leave a gap of 1.43 eV, but what it does to this partly filled shell there needn't hold in HSE06."]}, "run_times": {"this_property": ["HSE06 single point with band energies (58 atoms, 9 k-points, bands at 4 k-points, spin-polarised): 2.0 min on 32 vCPUs (Intel Xeon)."]}}